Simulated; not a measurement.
{"formula": "Nd3MnGaS7", "space_group": "P6_3", "property": "orbital make-up of the electronic states", "method": {"name": "r²SCAN, with Löwdin's projections of the states", "program": "our DFT code", "known_error": "In our tests on 61 crystals, our DFT code and VASP agreed within 0.05 eV on a centre and 1 point on a share nine times in ten, but another choice of orbitals often changes a share by 10 to 60% of itself, and typically moves a centre by 0.1 eV, or by 0.3 for an early metal's d and 0.7 for a metal's p."}, "notes": ["Our DFT code projects the states on free atoms' orbitals, made orthogonal by Löwdin's method, and our own script averages over energy, so counts and shares are approximate.", "A shell's centre is the mean energy of the middle 80% of its filled states, over all its element's atoms, and its marks are the means around their 10% and 90% points. Its count includes its share of the bonds, so a formally empty shell has one too.", "Energies are from the valence-band top, and states are counted down to −12 eV, or −17 for Nd 5d, Ga 4s, Ga 4p and S 3p. A shell may have gaps between its marks, so its centre is a mean and needn't be a level. Weight in a distant band can pull a mark far out, and the centre too.", "The shares of the highest filled and the lowest empty state are means over any states that are degenerate with them. Those within 0.3 eV can differ, since a flatter band nearby can outweigh that state.", "The rest of the states lies in shells that aren't named, such as most elements' outer s, or in no orbital, as between the atoms. Most metals' empty p shells aren't projected on, so their neighbours' counts and shares take in part of that weight.", "The d shell of Nd is wide enough to take in part of the neighbours' states, so its weight in the filled states can be too high.", "The remaining notes are on the crystal's structure and ground state.", "Nd is calculated as trivalent, with its 4f electrons held in the core, so their moment and levels are left out. Its PAW file is pslibrary's, regenerated with an added f projector that was set by agreement with VASP.", "r²SCAN can choose the wrong magnetic order, or give one to a crystal that really has none."], "caution": "The crystal's structure or ground state is in some doubt; see the notes after the results.", "structure": {"cell": {"a": 10.011, "c": 6.154}, "sites": [["Nd", "6c", 0.1483, 0.3772, 0], ["Mn", "2a", 0, 0, 0.3019], ["Ga", "2b", "1/3", "2/3", 0.4212], ["S", "2b", "1/3", "2/3", 0.7854], ["S", "6c", 0.0963, 0.2375, 0.5658], ["S", "6c", 0.0953, 0.5754, 0.2711]], "relaxed_in": "r²SCAN", "starting_structure": "a calculated one from the Materials Project"}, "values": {"filled_shells": {"Nd 5d": {"electrons_per_atom": 1.8, "centre_eV": null, "lower_mark_eV": null, "upper_mark_eV": -1.5}, "Mn 3d": {"electrons_per_atom": 5.3, "centre_eV": -2.68, "lower_mark_eV": -4.2, "upper_mark_eV": -0.6}, "Ga 4s": {"electrons_per_atom": 0.9, "centre_eV": -8.09, "lower_mark_eV": -13.3, "upper_mark_eV": -4.9}, "Ga 4p": {"electrons_per_atom": 1.7, "centre_eV": null, "lower_mark_eV": null, "upper_mark_eV": -2.2}, "S 3p": {"electrons_per_atom": 4.7, "centre_eV": -2.63, "lower_mark_eV": -4.5, "upper_mark_eV": -1.1}}, "shares_within_0.3_eV_of_the_valence_band_top_percent": {"S 3p": 58, "Mn 3d": 32, "Nd 5d": 6, "the rest": 3}, "shares_within_0.3_eV_of_the_conduction_band_bottom_percent": {"Nd 5d": 46, "Mn 3d": 37, "S 3p": 8, "Ga 4s": 1, "the rest": 8}, "shares_of_the_highest_filled_state_percent": {"S 3p": 64, "Mn 3d": 29, "Nd 5d": 4, "the rest": 3}, "shares_of_the_lowest_empty_state_percent": {"Nd 5d": 47, "Mn 3d": 32, "S 3p": 9, "Ga 4s": 3, "the rest": 8}}, "ground_state": {"method": "r²SCAN", "program": "our DFT code", "energy_above_hull_meV_per_atom": 0, "magnetic_order_without_4f_moments": "antiferromagnetic"}, "notes_on_the_results": {"notes": ["Part of Nd 5d lies far down, among the s bands, which pull its lower mark down to −11.7 eV, and can pull its centre too, which comes out at −3.80 eV, so neither is given as a value.", "Part of Ga 4p lies far down, among the s bands, which pull its lower mark down to −12.4 eV, and can pull its centre too, which comes out at −6.54 eV, so neither is given as a value.", "The remaining notes are on the crystal's structure and ground state.", "Without a U, the gap in r²SCAN of a compound with moments on an open d shell can be several times too narrow."]}, "run_times": {"this_property": ["Our DFT code, r²SCAN single point with density of states (24 atoms, 36 k-points, 441-point k-mesh for the density of states, spin-polarised): 3.0 min on 16 vCPUs (AMD EPYC)."]}}